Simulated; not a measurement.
{"formula": "Cs2PoSe", "space_group": "Pnma", "property": "orbital make-up of the electronic states", "method": {"name": "r²SCAN+rVV10, with Löwdin's projections of the states", "program": "our DFT code", "known_error": "In our tests on 61 crystals, our DFT code and VASP agreed within 0.05 eV on a centre and 1 point on a share nine times in ten, but another choice of orbitals often changes a share by 10 to 60% of itself, and typically moves a centre by 0.1 eV, or by 0.3 for an early metal's d and 0.7 for a metal's p."}, "notes": ["Our DFT code projects the states on free atoms' orbitals, made orthogonal by Löwdin's method, and our own script averages over energy, so counts and shares are approximate.", "A shell's centre is the mean energy of the middle 80% of its filled states, over all its element's atoms, and its marks are the means around their 10% and 90% points. Its count includes its share of the bonds, so a formally empty shell has one too.", "Energies are from the valence-band top, and states are counted down to −17 eV. A shell may have gaps between its marks, so its centre is a mean and needn't be a level. Weight in a distant band can pull a mark far out, and the centre too.", "The shares of the highest filled and the lowest empty state are means over any states that are degenerate with them. Those within 0.3 eV can differ, since a flatter band nearby can outweigh that state.", "The rest of the states lies in shells that aren't named, such as most elements' outer s, or in no orbital, as between the atoms. At the lowest empty state it is so large that the named shells are a poor description. Most metals' empty p shells aren't projected on, so their neighbours' counts and shares take in part of that weight.", "The empty d shell of Cs isn't projected on, so the other atoms' shares take in part of that weight.", "These states are calculated without spin–orbit coupling, which would split Cs 5p, Po 6p and Se 4p.", "The remaining notes are on the crystal's structure and ground state.", "Nearly all the compounds of Po from which the hull is built are copies of like elements' compounds, so a missing competing phase is likelier than usual.", "Without spin–orbit coupling, the gap in r²SCAN+rVV10 of a compound of Pb, Bi or Po can be far wider than the real one, as it is in PbTe and Bi₂Te₃.", "With spin–orbit coupling a gap in r²SCAN+rVV10 is usually too narrow, so it needn't be nearer the real one than the gap without."], "values": {"filled_shells": {"Cs 5p": {"electrons_per_atom": 6.0, "centre_eV": -8.81, "lower_mark_eV": -9.1, "upper_mark_eV": -8.5}, "Po 6p": {"electrons_per_atom": 4.5, "centre_eV": -1.3, "lower_mark_eV": -3.7, "upper_mark_eV": -0.3}, "Se 4p": {"electrons_per_atom": 5.0, "centre_eV": -1.61, "lower_mark_eV": -3.7, "upper_mark_eV": -0.4}}, "shares_within_0.3_eV_of_the_valence_band_top_percent": {"Po 6p": 49, "Se 4p": 44, "the rest": 7}, "shares_within_0.3_eV_of_the_conduction_band_bottom_percent": {"Po 6p": 47, "Se 4p": 27, "the rest": 26}, "shares_of_the_highest_filled_state_percent": {"Po 6p": 47, "Se 4p": 46, "the rest": 7}, "shares_of_the_lowest_empty_state_percent": {"Po 6p": 38, "Se 4p": 19, "the rest": 43}}, "structure": {"cell": {"a": 9.692, "b": 10.367, "c": 6.926}, "sites": [["Cs", "8d", 0.1254, 0.0526, 0.2478], ["Po", "4c", 0.1242, 0.25, 0.7489], ["Se", "4c", 0.3745, 0.25, 0.5035]], "relaxed_in": "r²SCAN+rVV10", "starting_structure": "a guess, made by putting other elements into another crystal's structure, with its cell estimated from like compounds, by learned potentials and a fit to DFT's volumes"}, "ground_state": {"method": "r²SCAN+rVV10", "program": "our DFT code", "energy_above_hull_meV_per_atom": 0, "magnetic_order": "none"}, "notes_on_the_results": {"notes": ["The highest energy at which Cs 5p holds most of the states is −8.47 eV, and the next band begins 4.80 eV above that."]}, "run_times": {"this_property": ["Our DFT code, r²SCAN+rVV10 single point with density of states (16 atoms, 36 k-points, 288-point k-mesh for the density of states): 99 s on 16 vCPUs (Intel Xeon)."]}}